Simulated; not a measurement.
{"material": "amorphous SiO₂/largely crystalline HfO₂ with an oxide layer of 50% Rb and 50% Zr", "family": "dipole layers between amorphous silica and largely crystalline hafnia", "design": {"dopant": "Rb", "codopant": "Zr", "share": 50}, "added_cations_1e14_per_cm2": {"Rb": 3.63, "Zr": 3.63}, "method": "Learned potentials made this structure. NEP89 quenched the two films, and PET-MAD relaxed them, and then, with every mass set to 25 u, melted the middle of the stack at 5000 K, held it at 3200 K for 4.5 ps, cooled it to 1400 K in 9 ps and then to 100 K, and relaxed it. r²SCAN at 500 eV (PAW, Γ point, dipole correction) then relaxed it for up to 12 steps, towards 0.12 eV/Å. Atoms tagged 0 stayed where the potentials put them, and those tagged 2 moved as one body. The undoped stacks' and crystalline oxides' values were calculated beforehand in the DFT code, with the same PAW files. A threshold shift is the vacuum step of a blank, which is the same stack with a layer of HfO₂, less this stack's.", "check_against_measurements": "This method missed its check: for six elements, differences between mean shifts were 0.32 V off, where 0.25 was allowed and predicting no change gives 0.44. That supports a large change's direction, and not its size. The other quantities are unchecked. No measured shift was compared for Rb. No measured shift was compared for Zr.", "limits": "There is no silicon channel, gate metal or fixed charge, and the layer was put at the interface by hand. The potentials have no explicit long-range electrostatics. PET-MAD's energies favour large dipoles more than r²SCAN's do, so it probably exaggerates differences between layers. The slab's free faces can set its gap. The melt's height is fixed by an assumed volume for each oxide, which the added thickness mostly repeats.", "note": "This is one small glass. Its step scatters from glass to glass by 0.6 to 1.2 V, depending on the layer, so only the mean of many is a prediction. A state's shares are as the DFT code divides it among the atoms, and another division would give other shares.", "zero_of_the_shifts": "The blank only adds HfO₂ to HfO₂, which should shift nothing, yet its vacuum step lies 0.26 ± 0.05 V from that of the stack with no layer, for an unknown cause. So the zero of these shifts is unsure by about that much, and those from the blank were mostly more negative than the measured ones.", "threshold_shift_of_all_cells_V": {"mean": -1.13, "standard_error": 0.084, "cells": 127, "mean_from_the_stack_with_no_layer": -0.869}, "r2SCAN": {"vacuum_step_hafnia_less_silica_eV": 0.858, "slab_gap_eV": 3.253, "highest_filled_state_shares": {"O": 0.95, "Si": 0.0, "Hf": 0.05, "Rb": 0.0, "Zr": 0.0}, "lowest_empty_state_shares": {"O": 0.68, "Si": 0.25, "Hf": 0.01, "Rb": 0.07, "Zr": 0.0}, "threshold_shift_V": -2.32, "largest_force_left_eV_per_angstrom": 0.111, "dopants": {"Rb": {"effective_coordination_number": 5.13, "oxygen_bond_angstrom": 2.959, "share_of_its_oxygens_on_Si": 0.64, "share_of_its_oxygens_on_Hf": 0.36}, "Zr": {"effective_coordination_number": 5.19, "oxygen_bond_angstrom": 2.081, "share_of_its_oxygens_on_Si": 0.26, "share_of_its_oxygens_on_Hf": 0.68}}, "Si_O_Si_bridges": 44, "oxygens_on_one_Si": 8, "O_O_bonds": 0}, "structure_from_the_learned_potentials": {"cell_angstrom": [10.5, 10.5, 29.0], "elements": "O Si O O O O O O O O O O O Si Si Si O O Si Si O O O O Si Si O Si Si O Si O Si O O O O Si O Si Si O O O Si O O O O O Si O O O O O O O Si O Si O Si O O Si Si Si Si O O O Hf O O Hf Hf O O O O O O O O O O O O Hf O O O Hf O Hf O O O O O O Hf O Hf O O Hf Hf Hf O O Hf O O O Hf Hf O O O O Hf O Hf Hf O Hf O Hf O Hf O O Hf Hf O O O Hf O O O Hf O Rb Zr Zr Rb O O O O Rb O Rb O O O Zr O Zr", "tags": "011001110001000011001101111100011001001110000010100101100001111000110011111211222221112122211112112122211122112122221122112121221122211222111212111111111111111111", "positions_angstrom": [[9.02, 7.674, 5.897], [7.715, 9.003, 11.654], [4.397, 8.521, 10.749], [6.569, 7.898, 8.507], [5.704, 0.952, 7.549], [4.976, 6.689, 12.67], [7.761, 6.534, 13.605], [2.267, 1.919, 9.418], [7.184, 9.766, 5.959], [5.627, 4.313, 5.331], [6.888, 3.154, 7.216], [1.208, 3.797, 11.296], [9.786, 10.264, 5.857], [10.114, 6.482, 6.235], [3.222, 9.884, 6.177], [6.782, 3.162, 5.588], [2.186, 8.582, 12.374], [10.424, 7.186, 14.116], [4.653, 4.762, 6.597], [9.652, 3.538, 5.872], [5.628, 6.179, 10.176], [0.735, 6.255, 10.192], [3.261, 10.345, 7.729], [5.863, 2.848, 9.555], [4.568, 6.952, 11.148], [2.177, 6.078, 9.492], [2.231, 9.974, 10.096], [9.214, 6.976, 13.085], [9.175, 4.836, 8.494], [6.327, 1.685, 5.097], [5.993, 0.391, 6.025], [7.702, 10.009, 10.286], [3.103, 9.359, 11.409], [0.166, 2.249, 5.73], [3.303, 5.57, 6.172], [9.742, 5.676, 12.18], [5.41, 5.811, 7.563], [2.508, 6.942, 6.589], [3.943, 0.058, 12.241], [5.398, 2.965, 11.112], [7.763, 8.717, 9.227], [2.224, 7.022, 8.182], [3.272, 8.268, 6.097], [9.987, 6.098, 7.827], [8.67, 9.215, 6.388], [1.891, 0.118, 5.556], [7.91, 7.729, 10.564], [4.352, 3.371, 7.433], [5.96, 1.562, 11.673], [10.084, 5.055, 5.425], [0.534, 0.724, 6.26], [9.64, 4.256, 9.922], [1.067, 7.062, 5.878], [5.426, 1.111, 14.183], [6.093, 4.108, 11.975], [8.748, 9.251, 8.009], [8.274, 3.358, 5.016], [9.363, 3.619, 7.455], [5.638, 2.512, 8.022], [3.77, 3.186, 11.124], [5.453, 0.426, 12.705], [3.178, 6.26, 10.713], [0.098, 5.025, 11.003], [4.597, 10.316, 5.457], [0.81, 0.624, 7.889], [6.348, 6.304, 8.763], [2.428, 3.318, 10.215], [0.267, 6.385, 15.497], [2.168, 0.381, 8.779], [7.698, 5.417, 8.758], [6.549, 9.666, 12.589], [2.365, 4.494, 9.086], [0.346, 7.58, 18.585], [9.042, 6.46, 18.382], [7.3, 8.825, 20.358], [2.056, 0.729, 23.551], [2.072, 10.216, 19.813], [8.784, 3.805, 18.167], [3.805, 7.128, 23.983], [3.805, 9.935, 23.924], [7.304, 9.937, 23.932], [7.307, 1.878, 23.982], [3.806, 4.686, 23.929], [7.263, 0.795, 20.096], [4.736, 4.554, 14.858], [7.366, 6.1, 20.258], [9.046, 4.732, 21.976], [3.843, 8.813, 20.309], [9.054, 7.454, 22.168], [9.055, 0.732, 23.554], [5.554, 9.98, 21.97], [2.054, 1.198, 18.22], [2.067, 6.289, 18.229], [5.494, 10.2, 19.827], [0.308, 8.837, 20.281], [2.056, 5.98, 23.556], [3.891, 2.804, 16.455], [9.566, 5.35, 15.734], [9.044, 9.981, 21.97], [9.028, 8.956, 18.333], [7.303, 4.688, 23.937], [5.554, 4.732, 21.975], [5.557, 0.731, 23.555], [7.261, 3.858, 14.701], [5.607, 4.982, 19.871], [3.77, 0.842, 20.064], [3.805, 1.876, 23.982], [0.306, 3.317, 22.456], [0.347, 2.264, 18.442], [2.072, 4.982, 19.828], [2.053, 4.728, 21.973], [0.348, 0.847, 20.005], [3.807, 8.566, 22.453], [2.056, 2.201, 22.164], [5.556, 7.453, 22.17], [2.053, 9.977, 21.969], [3.89, 7.535, 18.544], [8.805, 3.609, 16.172], [0.303, 9.936, 23.921], [0.306, 7.128, 23.982], [7.265, 2.197, 16.572], [3.969, 6.762, 16.603], [0.306, 8.565, 22.452], [3.828, 6.091, 20.021], [7.306, 3.322, 22.459], [9.085, 10.272, 19.853], [7.307, 7.13, 23.984], [3.806, 3.317, 22.455], [0.294, 3.56, 20.097], [7.204, 2.255, 18.688], [0.307, 1.877, 23.981], [9.054, 5.982, 23.559], [5.558, 2.204, 22.17], [7.326, 3.563, 20.311], [9.072, 5.019, 19.844], [5.556, 5.981, 23.56], [9.056, 2.205, 22.168], [0.304, 4.686, 23.927], [5.584, 8.856, 18.317], [3.814, 2.324, 18.579], [3.768, 3.556, 20.282], [2.055, 7.451, 22.166], [0.392, 7.596, 16.533], [7.305, 8.57, 22.456], [8.971, 8.579, 12.599], [2.839, 8.606, 14.904], [5.645, 2.682, 15.473], [3.183, 5.021, 16.49], [9.215, 10.074, 15.839], [5.736, 6.378, 18.403], [10.404, 2.497, 16.317], [2.22, 3.795, 18.138], [2.147, 8.838, 18.347], [1.893, 2.749, 14.132], [0.344, 6.103, 20.082], [9.301, 1.55, 9.685], [5.492, 1.129, 18.287], [5.558, 3.659, 18.35], [9.052, 1.248, 18.376], [7.341, 7.572, 18.801], [1.638, 5.468, 15.339], [6.169, 5.289, 13.558]]}, "structure_after_r2SCAN": {"cell_angstrom": [10.5, 10.5, 29.0], "elements": "O Si O O O O O O O O O O O Si Si Si O O Si Si O O O O Si Si O Si Si O Si O Si O O O O Si O Si Si O O O Si O O O O O Si O O O O O O O Si O Si O Si O O Si Si Si Si O O O Hf O O Hf Hf O O O O O O O O O O O O Hf O O O Hf O Hf O O O O O O Hf O Hf O O Hf Hf Hf O O Hf O O O Hf Hf O O O O Hf O Hf Hf O Hf O Hf O Hf O O Hf Hf O O O Hf O O O Hf O Rb Zr Zr Rb O O O O Rb O Rb O O O Zr O Zr", "tags": "011001110001000011001101111100011001001110000010100101100001111000110011111211222221112122211112112122211122112122221122112121221122211222111212111111111111111111", "positions_angstrom": [[9.02, 7.674, 5.897], [7.776, 8.806, 11.662], [4.311, 8.376, 10.887], [6.569, 7.898, 8.507], [5.704, 0.952, 7.549], [4.995, 6.407, 12.708], [7.777, 6.28, 13.769], [2.292, 1.905, 9.402], [7.184, 9.766, 5.959], [5.627, 4.313, 5.331], [6.888, 3.154, 7.216], [1.232, 3.728, 11.258], [9.786, 10.264, 5.857], [10.114, 6.482, 6.235], [3.222, 9.884, 6.177], [6.782, 3.162, 5.588], [1.994, 8.678, 12.399], [10.524, 6.783, 14.006], [4.653, 4.762, 6.597], [9.652, 3.538, 5.872], [5.614, 6.143, 10.165], [0.725, 6.195, 10.205], [3.261, 10.345, 7.729], [5.904, 2.804, 9.548], [4.559, 6.799, 11.226], [2.171, 6.047, 9.495], [2.267, 9.95, 10.079], [9.185, 6.688, 13.133], [9.175, 4.836, 8.494], [6.327, 1.685, 5.097], [5.993, 0.391, 6.025], [7.845, 9.893, 10.35], [3.039, 9.3, 11.446], [0.166, 2.249, 5.73], [3.303, 5.57, 6.172], [9.594, 5.467, 12.089], [5.41, 5.811, 7.563], [2.508, 6.942, 6.589], [3.936, -0.062, 12.284], [5.437, 2.828, 11.109], [7.807, 8.663, 9.231], [2.224, 7.022, 8.182], [3.272, 8.268, 6.097], [9.987, 6.098, 7.827], [8.67, 9.215, 6.388], [1.891, 0.118, 5.556], [7.971, 7.602, 10.502], [4.352, 3.371, 7.433], [5.914, 1.357, 11.568], [10.084, 5.055, 5.425], [0.534, 0.724, 6.26], [9.676, 4.188, 9.864], [1.067, 7.062, 5.878], [5.584, 0.858, 14.134], [6.219, 3.904, 11.972], [8.748, 9.251, 8.009], [8.274, 3.358, 5.016], [9.363, 3.619, 7.455], [5.638, 2.512, 8.022], [3.82, 3.13, 11.089], [5.492, 0.235, 12.662], [3.154, 6.158, 10.741], [0.103, 4.929, 10.986], [4.597, 10.316, 5.457], [0.81, 0.624, 7.889], [6.348, 6.304, 8.763], [2.466, 3.302, 10.204], [0.459, 5.794, 15.251], [2.168, 0.381, 8.779], [7.698, 5.417, 8.758], [6.535, 9.436, 12.498], [2.38, 4.472, 9.058], [0.611, 6.815, 18.389], [9.337, 5.666, 18.162], [7.591, 8.043, 20.118], [2.355, -0.075, 23.31], [2.359, 9.435, 19.586], [9.162, 3.032, 17.961], [4.104, 6.324, 23.742], [4.104, 9.131, 23.682], [7.602, 9.133, 23.69], [7.606, 1.074, 23.74], [4.104, 3.882, 23.688], [7.547, 0.015, 19.835], [4.819, 4.037, 14.787], [7.633, 5.308, 20.016], [9.344, 3.928, 21.734], [4.146, 8.04, 20.076], [9.353, 6.65, 21.926], [9.353, -0.072, 23.312], [5.853, 9.176, 21.729], [2.33, 0.399, 17.957], [2.317, 5.484, 17.981], [5.78, 9.436, 19.594], [0.598, 8.072, 20.051], [2.354, 5.176, 23.314], [3.97, 2.191, 16.269], [9.797, 4.712, 15.427], [9.343, 9.177, 21.728], [9.315, 8.171, 18.121], [7.602, 3.884, 23.696], [5.853, 3.928, 21.733], [5.855, -0.073, 23.314], [7.355, 3.537, 14.736], [5.895, 4.174, 19.582], [4.052, 0.068, 19.808], [4.104, 1.072, 23.74], [0.605, 2.513, 22.214], [0.638, 1.516, 18.237], [2.333, 4.204, 19.628], [2.352, 3.924, 21.732], [0.644, 0.085, 19.77], [4.106, 7.762, 22.211], [2.355, 1.398, 21.923], [5.854, 6.649, 21.929], [2.352, 9.173, 21.727], [4.192, 6.78, 18.329], [9.114, 2.955, 15.984], [0.602, 9.132, 23.68], [0.605, 6.324, 23.74], [7.646, 1.507, 16.287], [4.165, 6.102, 16.382], [0.605, 7.761, 22.21], [4.113, 5.294, 19.751], [7.604, 2.518, 22.217], [9.376, 9.493, 19.628], [7.606, 6.326, 23.743], [4.105, 2.513, 22.214], [0.558, 2.778, 19.927], [7.527, 1.455, 18.417], [0.606, 1.073, 23.739], [9.353, 5.178, 23.317], [5.856, 1.4, 21.928], [7.582, 2.767, 20.024], [9.366, 4.247, 19.643], [5.855, 5.177, 23.318], [9.354, 1.401, 21.926], [0.603, 3.882, 23.685], [5.874, 8.088, 18.091], [4.044, 1.54, 18.322], [4.117, 2.772, 19.985], [2.354, 6.647, 21.925], [0.654, 6.912, 16.364], [7.604, 7.767, 22.214], [8.939, 8.297, 12.665], [2.999, 8.04, 14.86], [5.874, 2.296, 15.584], [3.24, 4.398, 16.304], [9.373, 9.424, 15.67], [6.026, 5.589, 18.14], [10.687, 1.809, 16.072], [2.344, 2.995, 17.981], [2.443, 8.046, 18.135], [2.261, 1.664, 14.082], [0.633, 5.338, 19.882], [9.292, 1.527, 9.775], [5.769, 0.396, 18.022], [5.894, 2.909, 17.904], [9.347, 0.458, 18.132], [7.628, 6.785, 18.572], [1.833, 4.921, 15.001], [6.218, 4.952, 13.666]]}, "run_times": ["melt and quench of 2 cells with the learned potential PET-MAD, 64 runs (162 atoms): 2,123 to 4,220 s each on 4 vCPUs (AMD EPYC, Intel Xeon).", "r²SCAN relaxation, 127 runs (162 atoms): 100 to 1,238 s each on 16 vCPUs (AMD EPYC, Intel Xeon).", "HSE06 single point, 4 runs (162 atoms): 411 to 592 s each on 16 vCPUs (AMD EPYC)."]}